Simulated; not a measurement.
{"formula": "ZnInGaO4", "space_group": "R3m", "property": "point defect", "of": {"defect": "interstitial Si"}, "method": {"name": "DD-RSH-CAM supercell at one k-point, with the atoms relaxed from where r²SCAN left them after a search in PBEsol, and corrected for its size, with r²SCAN's changes of energy in a larger supercell of 175 atoms", "program": "VASP 6.6.1, with our DFT code for the band gap and the permittivities, and pydefect 0.10.1 for the correction", "known_error": "This sort of defect wasn't checked systematically, but donors' levels deeper than 0.1 eV were 0.4 eV from measured ones on average, and anion vacancies' 0.2 eV; those tests had no larger supercell and no relaxation in the hybrid. This method failed a later check on impurities of many sorts, though it would have passed without the cases in Ge. It missed 6 of 24 measured levels, and we allowed at most a fifth. With each missed one put at a band edge, it was off by 19% of the gap on average, and a guess of mid-gap by 28%. That leaves out 82 more, which it hadn't settled or hadn't been run for. Of the 17 in hosts other than Ge it missed 3, and was off by 14%, against that guess's 25%."}, "notes": ["Charges from +4 to 0 were calculated, in a supercell of 63 atoms whose images lie 9.9 Å apart. There, at one mean-value k-point, away from Γ, VASP relaxed 44 defect structures with PBEsol, and then, with r²SCAN, the best at each charge that the defect held. A relaxation stops, often at its first step in the second functional, once it is predicted to gain under 4 meV more in the first or 8 meV in the second, and that gain is counted. One that runs out of steps may have up to 50 meV left. The size correction (after Kumagai and Oba) uses a static permittivity of 9.4 to 13.0 by axis.", "Only its likeliest places were calculated, so a lower one may have been missed.", "The remaining notes are on the crystal's structure and ground state.", "The gap of an oxide of Zn, Cd, In or tetravalent Sn in r²SCAN is often half the real one."], "caution": "Some of these results are doubtful; see the notes after them.", "structure": {"cell": {"a": 3.311, "c": 25.764}, "sites": [["Zn", "3a", 0, 0, 0], ["In", "3a", 0, 0, 0.2157], ["Ga", "3a", 0, 0, 0.4316], ["O", "3a", 0, 0, 0.0977], ["O", "3a", 0, 0, 0.3553], ["O", "3a", 0, 0, 0.5074], ["O", "3a", 0, 0, 0.9235]], "relaxed_in": "r²SCAN", "starting_structure": "a calculated one from the Materials Project"}, "values": {"stable_charges": null, "transition_levels": null}, "ground_state": {"method": "r²SCAN", "program": "our DFT code", "energy_above_hull_meV_per_atom": 22, "magnetic_order": "none"}, "notes_on_the_results": {"notes": ["VASP then relaxed the perfect cell and four of the defect's structures in DD-RSH-CAM, on the same lattice. The perfect cell's atoms moved by up to 0.02 Å, which gained 0.05 eV, and the defect's structures were given the same moves beforehand. The valence-band top is the perfect cell's highest level, moved by r²SCAN's step from its k-point to the true top. The gap of 4.47 eV is DD-RSH-CAM's by our DFT code on r²SCAN's structure, plus the 0.05 eV by which relaxing widened it at the cell's k-point. DD-RSH-CAM's share of exact exchange falls from 100% at short range to 24% at long range, which is the inverse of the crystal's electronic permittivity, and is half way between at 0.3 Å.", "With r²SCAN, VASP also relaxed the states that are stable or nearly so in a larger supercell, of 175 atoms whose images lie 12.8 Å apart, and corrected them likewise. That changed their energies by −0.19 eV at +4, −0.18 eV at +3 and −0.29 eV at +2. DD-RSH-CAM wasn't run in that cell, and its energies at those charges are given the same changes.", "Its levels in DD-RSH-CAM aren't settled, since at a charge of +3 a carrier has a wide orbital, which in so small a cell gains up to 0.5 eV too much by exchange with itself.", "Counting from the valence-band top, the study from r²SCAN's energies, in HSE06's gap of 3.0 eV, has (+4/+2) at 2.40 eV; (+2/+1) shallow, about 0.11 eV from the conduction-band bottom by a hydrogen-like model; (+1/0) shallow, about 0.029 eV from the conduction-band bottom by a hydrogen-like model. That puts (+4/+2) 0.61 eV below HSE06's conduction-band bottom.", "These further numbers aren't settled. By DD-RSH-CAM's own states, at +4, +3, +2 and +1, (+4/+3) lies 0.82 eV below the conduction-band bottom, and (+3/+2) lies 0.77 eV below the conduction-band bottom. The energy of so spread an electron depends on the cell. At its one k-point, the perfect crystal's lowest empty level lies 0.99 eV above the conduction-band bottom, and the electron gains up to 0.48 eV by exchange with itself.", "The functionals r²SCAN and HSE06 agree that this defect can turn positive (a donor level), and that it is stable at a charge of +4, +2, +1 and 0. A level counts here however deep it is, and needn't dope the crystal. Further charges may be stable in each. The defect has no settled list of charges in DD-RSH-CAM. Of the levels that can be compared, (+4/+2) differs most: r²SCAN and HSE06 put it 80% and 82% of the way up their gaps, and differ by 2% of the gap. Levels that aren't settled in DD-RSH-CAM are left out of this comparison, and the functionals may differ more on those. These results aren't independent: each hybrid starts from r²SCAN's structures and spins and tries no other charge, and r²SCAN takes HSE06's band edges.", "Across a series of dopants between the atoms in this crystal, r²SCAN, HSE06 and DD-RSH-CAM agree on the trend of the levels that all three give as values. Among 9 dopants, 10 pairs of those levels have the same charges and lie at least 5% of the gap apart in some functional, and all three put 10 of these pairs in the same order. That leaves out any level that one of them doesn't settle, on which they may agree less. On whether a dopant can turn positive, negative, both or neither anywhere in the gap, they agree for 8 of the 9 whose stable charges all three give."]}, "run_times": {"this_property": ["Our DFT code, r²SCAN DFPT permittivity and Born charges with their ground state (7 atoms, 256 k-points, further k-points of its own for the field's response): 12 s on 16 vCPUs (AMD EPYC).", "Our DFT code, RPA@r²SCAN dielectric matrix at one q-point with its ground state (7 atoms, 16 k-points, 732 empty bands, 150 eV screening cutoff): 9 s on 4 vCPUs (AMD EPYC).", "Our DFT code, DD-RSH-CAM single point (7 atoms, 121 k-points): 15 s on 16 vCPUs (AMD EPYC).", "Our DFT code, DD-RSH-CAM's screened stand-in single point with band energies (7 atoms, 121 k-points, bands at 3 k-points): 36 s on 16 vCPUs (AMD EPYC).", "Our DFT code, r²SCAN single point (7 atoms, 121 k-points): 4 s on 4 vCPUs (AMD EPYC).", "Our DFT code, HSE06 single point with band energies (7 atoms, 121 k-points, bands at 3 k-points): 31 s on 16 vCPUs (AMD EPYC).", "Our DFT code, r²SCAN single point with band energies (7 atoms, 432 k-points, bands at 4 k-points): 5 s on 4 vCPUs (AMD EPYC).", "Our DFT code, r²SCAN DFPT Γ-point phonons, permittivity and Born charges with their ground state (7 atoms, 256 k-points, further k-points of its own for the field's response): 15 s on 16 vCPUs (AMD EPYC).", "pydefect, finite-size charge corrections, 44 runs: 2 to 4 s each on 4 vCPUs (AMD EPYC), summing to 2.2 min.", "Its runs, timed or not, include those on the perfect crystal, and the semilocal search for the defect's structures."]}}